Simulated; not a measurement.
{"material": "amorphous Sb₃₇Se₆₃", "family": "infrared chalcogenide glasses", "design": {"base": "Se", "second": "Sb", "second_percent": 37, "third": null, "third_percent": 0, "fourth": null, "fourth_percent": 0}, "nominal_atomic_percent": {"Sb": 37.0, "Se": 63.0}, "method": "One cell of this glass. A learned potential (a NEP) made a melt of about 100 atoms at 1400 K. The DFT code then cooled it on r²SCAN+rVV10's own forces, from 1200 to 300 K at 14 K/ps under 0.3 GPa, at Γ, with large-core PAW datasets, a cutoff of 300 eV, a smearing of 0.15 eV, steps of 10 fs and a loose convergence of the electrons. It then relaxed the atoms and the volume at 0 K, with its usual datasets. One cell's values scatter about the glass's. The load was chosen to bring six trial glasses near their measured densities when a learned potential cooled them. So fast a quench leaves more disorder than a real glass has, and the composition may really crystallise or unmix. The DFT code calculated the cells in r²SCAN+rVV10 at Γ, without spin. A cell counts as relaxed if no force is over 0.15 eV/Å. A learned potential proposes how the ions follow a strain or a field, and directions in which it slides are pinned. That can leave one cell's modulus a fifth too high. The moduli are Voigt's averages, an upper bound. Neighbours are counted within 0.4 Å of the sum of their covalent radii but not across four-membered rings, and their means are over the atoms. The mean bond length averages each kind of bond's median. The formation energy is from the elements' crystals, in the same build and at the same cutoff but on their own k-meshes, with no correction. The electrons' responses are plain r²SCAN's. ε∞ and the Born charges are by perturbation theory, on a shifted 2×2×2 mesh. The spectrum is the DFT code's, of independent electrons on a 2×2×2 mesh, with the empty bands raised by HSE06's shift. Tauc's line is fitted where α is 100,000 to 400,000 per cm. The index is at 1550 nm, from that spectrum alone. The index leaves out the defects' absorption, below the Tauc gap or under 0.25 eV in r²SCAN. From that cut up to the foot of the range of Tauc's fit, or to 0.2 eV above the cut if that is higher, ε₂ is capped by a curve of Tauc's form, (1 − cut/E)², which is scaled to meet the spectrum there, so that ε₂ falls to zero with no step. That shape is a choice. The cut, and the share of ε₂ that the cap keeps, are the whole glass's. A nearly gapless cell's index can be a fifth from the others'. In plain r²SCAN this cell's gap is 1.28 eV at Γ, but 1.16 eV on the spectrum's mesh, so a gap at Γ overstates its band gap.", "check_against_measurements": "None of these values has been checked against measurements.", "atoms_in_the_cell": {"Sb": 38, "Se": 64}, "density_g_per_cm3": 5.02, "youngs_modulus_gpa": null, "mean_coordination": 2.471, "mean_bond_length_angstrom": 2.618, "formation_energy_ev_per_atom": -0.175, "static_dielectric_constant": 24.281, "refractive_index": 3.089, "tauc_gap_ev": 1.582, "bulk_modulus_gpa": null, "shear_modulus_gpa": null, "electronic_dielectric_constant": 9.531, "hse06_gap_between_levels_at_gamma_ev": 1.672, "failures": [], "structure_relaxed_by_dft": {"cubic_cell_side_angstrom": 14.74, "positions_angstrom": {"Sb": [[0.619, 2.008, 9.452], [8.521, 12.192, 8.553], [2.64, 3.359, 14.35], [14.556, 0.772, 2.641], [4.307, 3.406, 10.22], [11.351, 6.127, 6.815], [7.557, 4.39, 2.762], [11.452, 2.997, 3.402], [10.448, 4.669, 0.061], [4.873, 8.475, 6.46], [1.153, 8.426, 7.923], [12.879, 11.564, 11.041], [3.075, 8.576, 11.594], [5.654, 12.825, 6.025], [8.726, 9.057, 6.183], [4.483, 1.981, 2.97], [11.636, 12.27, 2.655], [4.716, 9.781, 1.783], [11.023, 2.812, 11.558], [6.063, 6.993, 14.204], [12.266, 9.109, 0.127], [8.003, 1.023, 4.737], [2.215, 9.77, 4.302], [11.508, 1.274, 7.883], [5.092, 11.265, 13.077], [1.723, 14.647, 12.735], [3.58, 3.185, 6.622], [0.055, 6.165, 10.958], [12.223, 8.261, 3.86], [2.017, 7.241, 0.377], [7.73, 5.328, 11.877], [9.737, 9.854, 11.72], [5.168, 14.108, 10.559], [14.367, 3.086, 5.998], [6.757, 14.594, 14.419], [0.524, 12.076, 7.206], [11.112, 0.563, 0.049], [7.975, 3.035, 8.595]], "Se": [[0.572, 10.573, 9.385], [11.936, 9.249, 10.472], [12.837, 3.114, 9.204], [7.203, 13.386, 12.079], [0.643, 2.32, 13.058], [0.556, 14.329, 10.428], [9.56, 1.158, 9.721], [12.339, 6.413, 11.877], [9.483, 7.87, 3.83], [12.824, 13.293, 0.598], [0.39, 8.267, 2.624], [1.107, 2.662, 3.938], [3.407, 12.306, 11.324], [3.48, 1.494, 8.636], [2.9, 13.569, 3.825], [11.896, 12.939, 9.006], [2.739, 1.213, 1.133], [1.172, 4.89, 1.091], [12.199, 0.645, 12.447], [9.319, 13.504, 2.528], [12.672, 12.177, 6.927], [12.412, 0.719, 4.249], [14.676, 10.138, 5.515], [5.725, 3.436, 1.172], [10.492, 12.307, 11.965], [9.387, 6.637, 13.433], [13.044, 6.012, 4.848], [12.243, 6.929, 1.425], [3.45, 10.669, 6.569], [2.861, 7.094, 9.48], [6.6, 7.712, 11.662], [1.424, 4.514, 7.273], [8.812, 13.023, 0.242], [10.403, 10.226, 1.587], [6.738, 3.324, 4.985], [3.052, 10.189, 14.432], [7.004, 0.178, 7.02], [4.217, 7.202, 1.878], [3.656, 6.42, 13.019], [10.156, 2.854, 6.314], [6.335, 9.12, 4.484], [3.535, 14.387, 5.971], [9.247, 5.91, 5.16], [9.051, 11.638, 6.019], [11.416, 8.721, 6.736], [9.134, 2.367, 2.253], [0.175, 0.829, 7.184], [14.38, 10.148, 1.412], [6.829, 9.35, 0.307], [6.156, 14.726, 2.984], [4.837, 12.963, 0.275], [5.899, 11.812, 8.422], [4.015, 1.098, 12.246], [5.172, 4.694, 8.021], [6.607, 2.349, 10.768], [0.552, 8.383, 12.232], [12.65, 4.514, 13.305], [13.857, 6.973, 8.703], [0.578, 13.295, 4.001], [8.271, 9.802, 9.559], [9.123, 2.772, 13.485], [9.084, 5.208, 9.658], [12.656, 2.606, 1.043], [2.834, 7.387, 5.201]]}}, "notes_on_the_results": {"why_null": "Values of youngs_modulus_gpa, bulk_modulus_gpa and shear_modulus_gpa that aren't known to be sound are left out."}, "run_times": ["melt and quench on a learned NEP in LAMMPS, and an anneal on PET-MAD-S 1.6, of which only 4 hot melts are used here, 6 runs (98 to 102 atoms): 1,188 to 1,775 s each on 4 vCPUs (AMD EPYC).", "r²SCAN+rVV10 dynamics in the DFT code, for one of a quench's four stages, 16 runs (98 to 102 atoms): 153 to 202 s each on one H100.", "r²SCAN+rVV10 relaxation, 4 runs (98 to 102 atoms): 79 to 129 s each on 8 vCPUs (AMD EPYC, Intel Xeon).", "r²SCAN optical spectrum and HSE06 levels in the DFT code, 4 runs (98 to 102 atoms): 116 to 170 s each on 16 vCPUs (AMD EPYC).", "r²SCAN+rVV10 elastic constants in the DFT code, with the ions' moves proposed by the learned potential PET-MAD-S 1.6, 4 runs (98 to 102 atoms): 195 to 270 s each on 16 vCPUs (AMD EPYC, Intel Xeon).", "r²SCAN response to a field in the DFT code, 4 runs (98 to 102 atoms): 21 to 28 s each on one H100.", "r²SCAN+rVV10 force constants in the DFT code, along moves proposed by the learned potential PET-MAD-S 1.6, 4 runs (98 to 102 atoms): 179 to 250 s each on 16 vCPUs (AMD EPYC, Intel Xeon)."]}